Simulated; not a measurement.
{"material": "PtGa₂ on 6H-SiC(000-1)", "family": "contacts to silicon carbide", "design": {"semiconductor": "6H-SiC", "face": "(000-1)", "contact": "PtGa2"}, "name": "PtGa₂ on 6H-SiC(000-1)", "semiconductor": "6H-SiC", "semiconductor_face": "(000-1)", "contact": "PtGa2", "contact_structure": "fluorite type", "contact_space_group": "Fm-3m", "spin": "none, so any magnetic order is left out", "terminating_element": null, "segregated_element": null, "method": "Periodic cells of alternating semiconductor and contact, each with two interfaces and its own orientation of the contact, which takes the strain. The learned potential PET-MAD chose each cell's endings and arrangement. Our DFT code then relaxed all but the semiconductor's middle in r²SCAN (PAW, 480 eV). A barrier joins r²SCAN's Fermi level to the bulk's HSE06 band edges through the electrostatic potential in that middle, with spin–orbit coupling in the valence edge. It is the named face's, and the interface energy is the mean of that face's and the opposite one's. The interface energy is against the bulk semiconductor and the strained contact, whose strain energy is the learned potential's, at the chemical potentials given, which are in the middle of any range that is left free, and against the pure element for any added atoms. That with no reservoir has each cell at the potentials that favour it least, of those that the two crystals allow. A relaxation has settled once its forces are under 0.12 eV/Å and the next step promises under 0.03 eV, or once they are under 0.35 eV/Å and two steps have gained under 0.03 eV.", "check_against_measurements": {"summary": "This method failed its comparison with measurements on such contacts. Against 8 published barriers of cleanly laid or reacted contacts on bare 6H-SiC, it was 0.39 eV off (root mean square), and 0.18 eV too high on average. Seven more, on oxygen-covered 3C-SiC, were 0.71 eV too low. Over all 15, the difference between two contacts was 0.51 eV off, which is worse than the 0.41 eV of predicting none, and had the right sign in only 12 of 23 pairs that differ by 0.2 eV or more. Most compounds, and interface energies, are unchecked. The calculated gaps are 0.11 to 0.14 eV under the measured ones in Hara's thesis (Kyoto University). So these values are this method's, and aren't known to be a real contact's.", "properties": {}}, "notes": ["with one cell, the barrier is that of the arrangement found, and another search could give a different one", "on this polar face the barrier is rough, as the potential's slope in the semiconductor's middle is followed in a straight line to the face", "every interface is clean and at 0 K; the search lets the outer 3 to 4 Å of each crystal mix, which for a reactive metal can take up most or all of the contact, as that may be only 11 Å thick", "the search is short and can miss the lowest arrangement, and the barriers have no image lowering or band bending", "the k-mesh is shifted to leave out the zone's centre, so states at a band's very edge aren't sampled; a negative barrier means that the Fermi level lies in the band, and its size is rough", "VASP supplied the band edges' small steps from the k-mesh to the true extrema, and the spin–orbit shift", "the search could add or remove outer atoms, so the element that meets the contact needn't be the one that usually ends this face"], "electron_barrier_eV": 1.06, "hole_barrier_eV": 1.85, "hse06_band_gap_eV": 2.91, "interface_energy_J_per_m2": 1.63, "interface_energy_with_no_reservoir_J_per_m2": 2.56, "values_are": "means over the cells", "cells_without_a_result": 0, "barrier_standard_error_eV": 0.27, "barrier_standard_error_is": "from the 0.27 eV by which such a contact's cells usually scatter", "chemical_potentials_against_the_elements_eV": {"Si": -0.36, "C": -0.36, "Pt": -0.95, "Ga": -0.47}, "cells": [{"contact_face": "(111)", "contact_strains_percent": [-3.0, -3.0], "area_angstrom2": 57.4, "formula": "C55Ga32Pt20Si63", "electron_barrier_eV": 1.06, "hole_barrier_eV": 1.85, "interface_energy_J_per_m2": 1.63, "rough_electron_barrier_at_the_opposite_face_eV": 1.35, "k_mesh": [4, 4, 1], "largest_force_eV_per_angstrom": 0.079, "relaxation_settled": true, "thickest_mixed_layer_angstrom": 0.0, "contact_atoms": 52, "contact_atoms_over_3.6_angstrom_from_the_semiconductors": 36, "structure_from_the_learned_potential": {"lattice_angstrom": [[6.153, 5.329, 0.0], [-7.692, 2.664, 0.0], [-0.167, 3.449, 38.004]], "species": ["Ga", "Ga", "Ga", "Ga", "Ga", "Ga", "Ga", "Ga", "Pt", "Pt", "Pt", "Pt", "Si", "Si", "Si", "Si", "Si", "Si", "Si", "C", "C", "C", "C", "C", "C", "Si", "Si", "Si", "Si", "Si", "Si", "Si", "C", "C", "C", "C", "C", "C", "C", "Si", "Si", "Si", "Si", "Si", "Si", "Si", "C", "C", "C", "C", "C", "C", "C", "Si", "Si", "Si", "Si", "Si", "Si", "Si", "C", "C", "C", "C", "C", "C", "C", "Si", "Si", "Si", "Si", "Si", "Si", "Si", "C", "C", "C", "C", "C", "C", "C", "Si", "Si", "Si", "Si", "Si", "Si", "Si", "C", "C", "C", "C", "C", "C", "C", "Si", "Si", "Si", "Si", "Si", "Si", "Si", "C", "C", "C", "C", "C", "C", "C", "Si", "Si", "Si", "Si", "Si", "Si", "Si", "C", "C", "C", "C", "C", "C", "C", "Si", "Si", "Si", "Si", "Si", "Si", "Si", "Pt", "Pt", "Pt", "Pt", "Ga", "Ga", "Ga", "Ga", "Ga", "Ga", "Ga", "Ga", "Pt", "Pt", "Pt", "Pt", "Ga", "Ga", "Ga", "Ga", "Ga", "Ga", "Ga", "Ga", "Pt", "Pt", "Pt", "Pt", "Ga", "Ga", "Ga", "Ga", "Ga", "Ga", "Ga", "Ga", "Pt", "Pt", "Pt", "Pt"], "cartesian_positions_angstrom": [[0.047, 6.258, -15.247], [3.822, 4.962, -15.024], [0.86, 2.475, -14.897], [-3.003, 3.579, -14.796], [-4.144, 1.611, -13.332], [-4.285, 5.395, -13.291], [-0.393, 0.769, -13.085], [-0.892, 4.329, -13.086], [-0.419, 6.827, -12.848], [3.536, 5.101, -12.506], [1.02, 2.8, -12.342], [-3.118, 3.568, -11.921], [-3.105, 1.45, -10.748], [-4.96, 4.526, -10.722], [-0.119, 6.991, -10.493], [1.431, 4.315, -10.43], [4.492, 4.418, -10.38], [-0.033, 1.798, -10.348], [-1.887, 4.258, -10.003], [1.473, 6.151, -9.875], [-6.217, 3.464, -9.793], [-1.584, 0.892, -9.759], [-1.669, 6.151, -9.764], [2.995, 3.474, -9.729], [-0.136, 3.536, -9.664], [1.539, 6.211, -7.951], [-6.147, 3.539, -7.905], [-2.987, 3.607, -7.89], [-1.553, 0.898, -7.865], [3.06, 3.52, -7.858], [-1.565, 6.23, -7.865], [-0.008, 3.547, -7.805], [-4.575, 2.672, -7.334], [3.062, 5.32, -7.278], [-0.001, 0.009, -7.26], [-0.003, 5.35, -7.259], [1.533, 2.642, -7.238], [-3.084, 5.352, -7.204], [-1.532, 2.65, -7.192], [-4.6, 2.668, -5.388], [-3.078, 5.335, -5.331], [-1.541, 2.661, -5.324], [0.004, 5.34, -5.357], [0.001, 0.002, -5.358], [1.539, 2.656, -5.346], [3.07, 5.328, -5.366], [-6.145, 3.544, -4.73], [3.07, 3.556, -4.716], [-3.079, 3.555, -4.715], [-1.535, 6.221, -4.716], [-1.541, 0.88, -4.717], [0.003, 3.558, -4.717], [1.542, 6.226, -4.732], [-6.153, 3.553, -2.831], [3.077, 3.553, -2.831], [-3.077, 3.553, -2.831], [-1.538, 6.217, -2.831], [-1.538, 0.888, -2.831], [0.0, 3.553, -2.831], [1.538, 6.217, -2.831], [0.0, 1.776, -2.204], [1.538, 4.441, -2.204], [-4.615, 4.441, -2.204], [4.615, 4.441, -2.204], [-3.077, 1.776, -2.204], [-1.538, 4.441, -2.204], [0.0, 7.105, -2.204], [0.0, 1.776, -0.317], [1.538, 4.441, -0.317], [-4.615, 4.441, -0.317], [4.615, 4.441, -0.317], [-3.077, 1.776, -0.317], [-1.538, 4.441, -0.317], [0.0, 7.105, -0.317], [-4.615, 2.664, 0.307], [-3.077, 5.329, 0.307], [-1.538, 2.664, 0.307], [0.0, 5.329, 0.307], [0.0, 0.0, 0.307], [1.538, 2.664, 0.307], [3.077, 5.329, 0.307], [-4.615, 2.664, 2.2], [-3.077, 5.329, 2.2], [-1.538, 2.664, 2.2], [0.0, 5.329, 2.2], [0.0, 0.0, 2.2], [1.538, 2.664, 2.2], [3.077, 5.329, 2.2], [0.0, 1.776, 2.831], [1.538, 4.441, 2.831], [-4.615, 4.441, 2.831], [4.615, 4.441, 2.831], [-3.077, 1.776, 2.831], [-1.538, 4.441, 2.831], [0.0, 7.105, 2.831], [0.007, 1.783, 4.723], [1.527, 4.44, 4.723], [-4.609, 4.432, 4.716], [4.615, 4.438, 4.699], [-3.084, 1.772, 4.716], [-1.534, 4.43, 4.721], [0.002, 7.112, 4.717], [-6.145, 3.56, 5.374], [3.072, 3.546, 5.309], [-3.069, 3.539, 5.368], [-1.534, 6.212, 5.313], [-1.537, 0.891, 5.309], [-0.002, 3.551, 5.401], [1.525, 6.217, 5.372], [-1.538, 0.886, 7.172], [-1.536, 6.215, 7.177], [3.073, 3.542, 7.172], [-3.052, 3.54, 7.268], [1.519, 6.206, 7.275], [-6.154, 3.57, 7.279], [-0.007, 3.55, 7.325], [3.091, 5.324, 7.769], [-3.083, 5.335, 7.786], [-1.546, 7.978, 7.789], [-4.604, 2.668, 7.897], [1.563, 2.681, 7.933], [-0.033, 5.346, 7.943], [-1.543, 2.617, 7.942], [3.227, 5.01, 9.601], [-2.895, 5.627, 9.628], [5.821, 5.325, 9.64], [-4.545, 2.703, 9.753], [1.819, 3.097, 9.798], [-0.519, 5.433, 9.823], [-1.378, 2.14, 9.82], [-0.162, 7.457, 11.131], [-3.259, 1.327, 11.196], [-4.268, 4.577, 11.199], [-0.056, 3.54, 11.2], [4.281, 4.403, 12.278], [-2.295, 3.417, 12.394], [1.149, 1.683, 12.41], [0.916, 5.523, 12.416], [-0.833, 7.388, 13.777], [3.037, 6.355, 13.902], [-4.095, 4.847, 13.907], [-0.094, 3.531, 13.972], [1.326, 1.668, 14.97], [-2.416, 3.212, 14.976], [4.51, 4.433, 14.837], [0.746, 5.725, 14.962], [-1.608, 5.412, 15.926], [2.243, 3.9, 15.903], [-4.724, 2.647, 15.934], [-0.975, 1.314, 15.944], [1.396, 1.711, 17.541], [-2.441, 3.136, 17.544], [4.505, 4.434, 17.512], [0.705, 5.742, 17.528], [-0.924, 1.346, 18.552], [-4.733, 2.628, 18.558], [2.196, 3.929, 18.509], [-1.612, 5.339, 18.526], [-3.93, 4.852, 19.489], [-0.11, 3.548, 19.546], [-0.905, 7.57, 19.522], [2.944, 6.159, 19.52], [-0.9, 1.404, 21.136], [-4.729, 2.601, 21.134], [2.137, 3.982, 21.096], [-1.612, 5.275, 21.099], [3.001, 6.123, 22.119], [-0.973, 7.509, 22.102], [-0.125, 3.622, 22.32], [-3.952, 4.904, 22.055]]}, "structure_relaxed_in_r2scan": {"lattice_angstrom": [[6.153, 5.329, 0.0], [-7.692, 2.664, 0.0], [-0.112, 3.669, 37.912]], "species": ["Ga", "Ga", "Ga", "Ga", "Ga", "Ga", "Ga", "Ga", "Pt", "Pt", "Pt", "Pt", "Si", "Si", "Si", "Si", "Si", "Si", "Si", "C", "C", "C", "C", "C", "C", "Si", "Si", "Si", "Si", "Si", "Si", "Si", "C", "C", "C", "C", "C", "C", "C", "Si", "Si", "Si", "Si", "Si", "Si", "Si", "C", "C", "C", "C", "C", "C", "C", "Si", "Si", "Si", "Si", "Si", "Si", "Si", "C", "C", "C", "C", "C", "C", "C", "Si", "Si", "Si", "Si", "Si", "Si", "Si", "C", "C", "C", "C", "C", "C", "C", "Si", "Si", "Si", "Si", "Si", "Si", "Si", "C", "C", "C", "C", "C", "C", "C", "Si", "Si", "Si", "Si", "Si", "Si", "Si", "C", "C", "C", "C", "C", "C", "C", "Si", "Si", "Si", "Si", "Si", "Si", "Si", "C", "C", "C", "C", "C", "C", "C", "Si", "Si", "Si", "Si", "Si", "Si", "Si", "Pt", "Pt", "Pt", "Pt", "Ga", "Ga", "Ga", "Ga", "Ga", "Ga", "Ga", "Ga", "Pt", "Pt", "Pt", "Pt", "Ga", "Ga", "Ga", "Ga", "Ga", "Ga", "Ga", "Ga", "Pt", "Pt", "Pt", "Pt", "Ga", "Ga", "Ga", "Ga", "Ga", "Ga", "Ga", "Ga", "Pt", "Pt", "Pt", "Pt"], "cartesian_positions_angstrom": [[0.08, 6.078, -15.167], [4.002, 4.75, -15.065], [0.922, 2.272, -14.908], [-3.012, 3.453, -14.756], [-4.158, 1.576, -13.268], [-4.29, 5.345, -13.332], [-0.261, 0.696, -13.117], [-0.913, 4.238, -13.13], [-0.413, 6.72, -12.793], [3.629, 5.073, -12.584], [1.046, 2.818, -12.353], [-3.121, 3.536, -11.931], [-3.117, 1.396, -10.784], [-4.968, 4.526, -10.733], [-0.122, 6.978, -10.473], [1.385, 4.28, -10.409], [4.474, 4.404, -10.391], [-0.036, 1.792, -10.362], [-1.89, 4.25, -10.01], [1.471, 6.121, -9.876], [-6.215, 3.455, -9.797], [-1.587, 0.879, -9.781], [-1.686, 6.143, -9.763], [2.986, 3.46, -9.73], [-0.166, 3.515, -9.636], [1.536, 6.205, -7.948], [-6.146, 3.535, -7.907], [-2.986, 3.608, -7.886], [-1.558, 0.899, -7.872], [3.06, 3.518, -7.857], [-1.578, 6.23, -7.86], [-0.025, 3.538, -7.792], [-4.575, 2.671, -7.334], [3.061, 5.316, -7.275], [-0.006, 0.009, -7.259], [-0.01, 5.345, -7.257], [1.53, 2.642, -7.238], [-3.089, 5.349, -7.191], [-1.541, 2.642, -7.176], [-4.602, 2.666, -5.389], [-3.082, 5.335, -5.328], [-1.545, 2.657, -5.319], [-0.001, 5.34, -5.357], [-0.001, 0.002, -5.358], [1.537, 2.655, -5.347], [3.069, 5.328, -5.364], [-6.147, 3.544, -4.729], [3.068, 3.556, -4.713], [-3.083, 3.554, -4.71], [-1.538, 6.22, -4.714], [-1.541, 0.878, -4.713], [0.001, 3.556, -4.716], [1.539, 6.224, -4.731], [-6.153, 3.553, -2.831], [3.077, 3.553, -2.831], [-3.077, 3.553, -2.831], [-1.538, 6.217, -2.831], [-1.538, 0.888, -2.831], [0.0, 3.553, -2.831], [1.538, 6.217, -2.831], [0.0, 1.776, -2.204], [1.538, 4.441, -2.204], [-4.615, 4.441, -2.204], [4.615, 4.441, -2.204], [-3.077, 1.776, -2.204], [-1.538, 4.441, -2.204], [0.0, 7.105, -2.204], [0.0, 1.776, -0.317], [1.538, 4.441, -0.317], [-4.615, 4.441, -0.317], [4.615, 4.441, -0.317], [-3.077, 1.776, -0.317], [-1.538, 4.441, -0.317], [0.0, 7.105, -0.317], [-4.615, 2.664, 0.307], [-3.077, 5.329, 0.307], [-1.538, 2.664, 0.307], [0.0, 5.329, 0.307], [0.0, 0.0, 0.307], [1.538, 2.664, 0.307], [3.077, 5.329, 0.307], [-4.615, 2.664, 2.2], [-3.077, 5.329, 2.2], [-1.538, 2.664, 2.2], [0.0, 5.329, 2.2], [0.0, 0.0, 2.2], [1.538, 2.664, 2.2], [3.077, 5.329, 2.2], [0.0, 1.776, 2.831], [1.538, 4.441, 2.831], [-4.615, 4.441, 2.831], [4.615, 4.441, 2.831], [-3.077, 1.776, 2.831], [-1.538, 4.441, 2.831], [0.0, 7.105, 2.831], [0.005, 1.784, 4.724], [1.521, 4.444, 4.725], [-4.614, 4.432, 4.718], [4.612, 4.44, 4.698], [-3.088, 1.776, 4.718], [-1.539, 4.428, 4.724], [-0.0, 7.112, 4.719], [-6.148, 3.561, 5.375], [3.065, 3.55, 5.301], [-3.076, 3.54, 5.372], [-1.538, 6.211, 5.305], [-1.54, 0.893, 5.302], [-0.007, 3.552, 5.398], [1.521, 6.221, 5.375], [-1.542, 0.889, 7.16], [-1.538, 6.212, 7.163], [3.064, 3.544, 7.159], [-3.069, 3.537, 7.28], [1.514, 6.21, 7.287], [-6.153, 3.567, 7.287], [-0.012, 3.548, 7.326], [3.091, 5.322, 7.755], [-3.092, 5.343, 7.764], [-1.554, 7.974, 7.77], [-4.617, 2.664, 7.936], [1.56, 2.686, 7.94], [-0.046, 5.341, 7.94], [-1.548, 2.614, 7.94], [3.254, 5.024, 9.582], [-2.91, 5.616, 9.602], [5.822, 5.312, 9.612], [-4.592, 2.692, 9.816], [1.834, 3.106, 9.814], [-0.542, 5.412, 9.821], [-1.38, 2.127, 9.819], [-0.249, 7.409, 11.177], [-3.242, 1.316, 11.194], [-4.252, 4.588, 11.196], [-0.057, 3.527, 11.221], [4.345, 4.394, 12.282], [-2.302, 3.378, 12.406], [1.218, 1.68, 12.432], [0.906, 5.532, 12.432], [-0.816, 7.4, 13.798], [3.074, 6.293, 13.87], [-4.052, 4.881, 13.856], [-0.078, 3.506, 13.924], [1.366, 1.665, 14.991], [-2.435, 3.186, 14.952], [4.548, 4.424, 14.863], [0.775, 5.691, 14.977], [-1.588, 5.364, 15.902], [2.265, 3.892, 15.911], [-4.713, 2.616, 15.927], [-0.949, 1.327, 15.914], [1.494, 1.746, 17.534], [-2.374, 3.14, 17.522], [4.602, 4.446, 17.476], [0.765, 5.749, 17.545], [-0.848, 1.364, 18.502], [-4.69, 2.646, 18.525], [2.281, 3.945, 18.512], [-1.593, 5.329, 18.513], [-3.9, 4.84, 19.518], [-0.046, 3.562, 19.53], [-0.862, 7.554, 19.483], [2.987, 6.192, 19.446], [-0.752, 1.407, 21.075], [-4.64, 2.667, 21.098], [2.356, 3.997, 21.083], [-1.518, 5.347, 21.09], [3.116, 6.203, 21.996], [-0.869, 7.545, 22.075], [0.061, 3.676, 22.175], [-3.812, 4.887, 22.132]]}}], "notes_on_the_results": {"notes": ["the search could add or remove atoms at the chemical potentials given, as if from a reservoir, and the interface energy includes what that gained; had the two crystals been their only source, with pure elements left over, the same cells would give 2.56 J/m², or less if those elements reacted in turn"]}, "run_times": ["structure search with the learned potential PET-MAD (170 atoms): 656 s on 16 vCPUs (AMD EPYC).", "r²SCAN relaxation in our DFT code (170 atoms): 410 s on 16 vCPUs (Intel Xeon).", "r²SCAN single point in our DFT code (170 atoms): 569 s on 16 vCPUs (Intel Xeon)."]}